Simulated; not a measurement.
{"formula": "Ba2Sr6Ca", "space_group": "C2/m", "property": "relaxed structure and formation energy", "method": {"name": "r²SCAN", "program": "dft", "known_error": "On alloys and other crystals with few anions or none in our tests, it missed measured formation enthalpies by 0.05 eV per atom and volumes by 1.5% on average. Its competing phases and elements may have used any of our builds. Put on one zero, their energies agreed within 0.13 meV per atom in nine of ten, but about one magnetic run in fifty ended in another state."}, "notes": ["A learned potential took the relaxation's first steps, and DFT finished it. No distortion of lower symmetry was looked for, except any that an order of spins or orbitals brings, so the crystal may be unstable against one.", "The hull is built from a list of measured and predicted phases of these elements, in the same method. Most of those were relaxed by a learned potential and then loosely by DFT, which in a few left the potential's cell as it was.", "The states at the Fermi level are averaged over about 0.1 eV.", "A label such as Sr1 counts that element's sites, in the structure's order.", "The formation energy is relative to bcc Ba, fcc Sr (ferromagnetic in r²SCAN, unlike the real metal; the moments lower that metal by about 8 meV per Sr atom) and fcc Ca."], "caution": "Some of these results are doubtful; see the notes after them.", "values": {"formation_energy_eV_per_atom": 0.027, "energy_above_hull_meV_per_atom": 38, "cohesive_energy_eV_per_atom": 1.85, "band_gap_eV": 0.0, "states_at_fermi_level_per_eV_per_atom": 0.69, "unenhanced_sommerfeld_coefficient_mJ_per_K2_per_mol_of_atoms": 1.62, "density_g_per_cm3": 2.71, "volume_Å3_per_atom": 57.25, "magnetic_order": "ferromagnetic", "kind_of_order_is_decided_in_this_method": false, "net_moment_μB_per_formula_unit": 0.54, "dimensions_of_bonding": 3, "is_polar": false, "nearest_neighbours_Å": {"Sr–Ca": 4.07, "Sr–Sr": 4.07, "Ba–Ca": 4.1}, "neighbours": {"Ba": "2 Ca at 4.10 Å, 8 Sr (6 at 4.16 to 4.31 and 2 at 4.84 Å) and 2 Ba at 4.57 Å", "Sr1": "2 Ca at 4.07 and 4.20 Å, 8 Sr at 4.18 to 4.57 Å and 2 Ba at 4.84 Å", "Sr2": "7 Sr at 4.07 to 4.57 Å and 3 Ba (1 at 4.16, 1 at 4.30 and 1 at 4.31 Å)", "Ca": "4 Sr (2 at 4.07 and 2 at 4.20 Å) and 4 Ba at 4.10 Å"}, "lowest_mixture_of_other_formulas": [{"formula": "BaSr", "space_group": "C2/m", "share_of_atoms": 0.417, "formation_energy_eV_per_atom": -0.016, "structure_is_by_analogy": true}, {"formula": "Sr2Ca", "space_group": "P-3m1", "share_of_atoms": 0.333, "formation_energy_eV_per_atom": -0.01, "structure_is_from": "our own calculations"}, {"formula": "BaSr17", "space_group": "C2/m", "share_of_atoms": 0.25, "formation_energy_eV_per_atom": -0.006, "structure_is_by_analogy": true}], "energy_above_that_mixture_meV_per_atom": 38}, "structure": {"cell": {"a": 10.739, "b": 21.332, "c": 4.572, "beta": 100.29}, "sites": [["Ba", "4g", 0, 0.1596, 0], ["Sr", "4i", 0.3259, 0, 0.1633], ["Sr", "8j", 0.1632, 0.3361, 0.3315], ["Ca", "2c", 0, 0, 0.5]], "relaxed_in": "r²SCAN", "before_relaxation": {"source": "a calculated one from the Alexandria database", "space_group": "C2/m", "cell": {"a": 10.843, "b": 21.15, "c": 4.402, "beta": 99.97}, "sites": [["Ba", "4g", 0, 0.161, 0], ["Sr", "4i", 0.3256, 0, 0.1645], ["Sr", "8j", 0.1638, 0.3338, 0.3299], ["Ca", "2c", 0, 0, 0.5]]}}, "notes_on_the_results": {"notes": ["Another structure of this formula, one from Alexandria in space group C2/m too but with its atoms arranged differently, lies 26 meV per atom below the crystal. That structure has a formation energy of 0.001 eV per atom and 57.1 Å³ per atom, and is listed with 9 atoms in its primitive cell. On its own mesh of k-points, that structure's gap is zero in r²SCAN.", "DFT often gives a metal weak moments that the real one lacks, so this one's may not be real.", "In the search of magnetic orders, one start lost its moments as it relaxed, and ended about 36 meV per atom below the ground state that is given, in another structure. So the crystal has a lower form."]}, "run_times": {"relaxation_and_ground_state": ["The learned potential PET-MAD, first guess at the structure, which DFT may not use (9 atoms): 11 s on 4 vCPUs (AMD EPYC).", "r²SCAN single point, 2 runs (9 atoms): 26 s (81 k-points, light settings) and 52 s (20 k-points, spin-polarised) on 4 vCPUs.", "r²SCAN single point, 8 runs (spin-polarised, light settings): from 19 s to 47 s (both of those: 9 atoms, 81 k-points) on 16 vCPUs, summing to 4.6 min.", "r²SCAN relaxation, 9 runs: from 23 s (9 atoms, 192 k-points, 3 steps) to 3.5 min (9 atoms, 81 k-points, spin-polarised, 14 steps) on 16 vCPUs, summing to 16 min.", "r²SCAN relaxation (9 atoms, 81 k-points, spin-polarised, 2 steps): 8.2 min on 16 vCPUs (AMD EPYC).", "r²SCAN single point with band energies (9 atoms, 192 k-points, bands at 166 k-points, spin-polarised): 98 s on 16 vCPUs (AMD EPYC).", "Together these used 8.1 vCPU-hours."]}}